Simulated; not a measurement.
{"formula": "Na3Rh3TiS8", "space_group": "R-3m", "property": "relaxed structure and formation energy", "method": {"name": "r²SCAN", "program": "dft", "known_error": "On compounds other than oxides and halides in our tests, it missed measured formation enthalpies by 0.06 eV per atom and volumes by 1.6% on average. Its competing phases and elements may have used any of our builds. Put on one zero, their energies agreed within 0.13 meV per atom in nine of ten, but about one magnetic run in fifty ended in another state."}, "notes": ["A learned potential took the relaxation's first steps, and DFT finished it. No distortion of lower symmetry was looked for, except any that an order of spins or orbitals brings, so the crystal may be unstable against one.", "The hull is built from a list of measured and predicted phases of these elements, in the same method. Most of those were relaxed by a learned potential and then loosely by DFT, which in a few left the potential's cell as it was.", "In our tests the cohesive energies of 22 transition metals missed by 0.4 eV per atom on average, and a compound carries its elements' errors in proportion.", "A label such as S1 counts that element's sites, in the structure's order.", "The formation energy is relative to bcc Na, fcc Rh, ω-Ti (lower in r²SCAN than its usual form) and orthorhombic S₈.", "Our list of phases has no other structure of this formula, so none was compared."], "values": {"formation_energy_eV_per_atom": -1.026, "energy_above_hull_meV_per_atom": 35, "cohesive_energy_eV_per_atom": 4.22, "band_gap_eV": 0.73, "gap_is_direct": true, "least_direct_gap_eV": 0.73, "density_g_per_cm3": 4.01, "volume_Å3_per_atom": 18.82, "magnetic_order": "none", "dimensions_of_bonding": 3, "is_polar": false, "nearest_neighbours_Å": {"Rh–S": 2.38, "Ti–S": 2.45, "Na–S": 2.84}, "neighbours": {"Na": "6 S (4 at 2.84 and 2 at 2.89 Å) [NaS₆ octahedron, angles 76 to 104°]", "Rh": "6 S (2 at 2.38 and 4 at 2.41 Å) [RhS₆ octahedron, angles 85 to 95°]", "Ti": "6 S at 2.45 Å [TiS₆ octahedron, angles 86 to 94°]", "S1": "3 Rh at 2.38 Å and 3 Na at 2.89 Å", "S2": "2 Rh at 2.41 Å, 1 Ti at 2.45 Å and 2 Na at 2.84 Å"}, "shortest_distances_of_other_pairs_Å": {"Na–Na": 3.53, "Rh–Rh": 3.53, "Rh–Ti": 3.53, "Na–Rh": 3.85, "Na–Ti": 3.85}, "lowest_mixture_of_other_formulas": [{"formula": "Na2TiS3", "space_group": "C2/m", "share_of_atoms": 0.4, "formation_energy_eV_per_atom": -1.505, "structure_is_by_analogy": true}, {"formula": "Rh2S3", "space_group": "Pbcn", "share_of_atoms": 0.333, "formation_energy_eV_per_atom": -0.626, "structure_is_from": "the Materials Project"}, {"formula": "NaRhS2", "space_group": "P-3m1", "share_of_atoms": 0.267, "formation_energy_eV_per_atom": -0.941, "structure_is_from": "Alexandria"}], "energy_above_that_mixture_meV_per_atom": 35}, "structure": {"cell": {"a": 7.063, "c": 19.602}, "sites": [["Na", "9d", 0.5, 0, 0.5], ["Rh", "9e", 0.5, 0, 0], ["Ti", "3a", 0, 0, 0], ["S", "6c", 0, 0, 0.2709], ["S", "18h", 0.1636, 0.8364, 0.5999]], "relaxed_in": "r²SCAN", "before_relaxation": {"source": "a calculated one from the Alexandria database", "space_group": "R-3m", "cell": {"a": 7.114, "c": 19.72}, "sites": [["Na", "9d", 0.5, 0, 0.5], ["Rh", "9e", 0.5, 0, 0], ["Ti", "3a", 0, 0, 0], ["S", "6c", 0, 0, 0.2716], ["S", "18h", 0.1638, 0.8362, 0.6003]]}}, "notes_on_the_results": {"notes": ["Through its 6 S, Na shares edges with 4 Na, 4 Rh and 2 Ti, and corners with 6 Rh. Through its 6 S, Rh shares edges with 4 Na, 4 Rh and 2 Ti, and corners with 6 Na. Through its 6 S, Ti shares edges with 6 Na and 6 Rh.", "No moments survive from a start with parallel spins.", "The band gap is direct, at the zone-boundary point k = (0, 0.5, 1). Here k is in the reciprocal axes of the conventional cell.", "At its size, the gap in r²SCAN is typically 20 to 40% too narrow, by our tests, and can be under half the real one."]}, "run_times": {"relaxation_and_ground_state": ["The learned potential PET-MAD, first guess at the structure, which DFT may not use (15 atoms): 15 s on 4 vCPUs (AMD EPYC).", "r²SCAN single point, 3 runs (15 atoms): from 18 s (162 k-points) to 25 s (50 k-points, spin-polarised) on 4 vCPUs (Intel Xeon), summing to 66 s.", "r²SCAN relaxation (15 atoms, 4×4×4 k-mesh, 5 steps): 20 s on 4 vCPUs (Intel Xeon).", "r²SCAN single point with band energies (15 atoms, 108 k-points, bands at 62 k-points): 12 s on 16 vCPUs (Intel Xeon).", "r²SCAN single point with band energies (15 atoms, 108 k-points, bands at 18 k-points): 14 s on 4 vCPUs (Intel Xeon).", "Together these used 11 vCPU-minutes."]}}